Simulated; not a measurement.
{"formula": "YFe4Ge2", "space_group": "P4_2/mnm", "property": "magnetocrystalline anisotropy and orbital moments", "method": {"name": "r²SCAN with spin–orbit coupling, in the projected form, by second variation, summed by tetrahedra, without the spins' canting", "program": "dft", "known_error": "On 20 ferromagnetic metals in our tests, given their measured structures and orders, it had the measured easy direction for 16 and the anisotropy constant within a factor of two for 10, but another order can reverse its sign. r²SCAN has no unique form for spins that can tilt. On 60 random magnets with small cells, in the DFT code but with smearing, older PAW data and coarser k-meshes, the spin–orbit part in its multicollinear form, which we trust less, differed from the projected form's by a median of 21%, and had the other sign for 6."}, "notes": ["These values belong to the calculated collinear order, which may well not be the real one, and another order would have others.", "The anisotropy is for 0 K, and includes the dipolar energy. We haven't tested the orbital moments against measurements.", "The remaining notes are on the crystal's structure and ground state.", "r²SCAN puts the magnetic metals Cr, Fe and Co too low in energy beside many of their compounds, so one that has been made can seem unstable, most of all where that element is among its competing phases.", "r²SCAN can give a metal moments that are too large, or that the real one lacks, and can choose the wrong order."], "caution": "The crystal's structure or ground state is in some doubt; see the notes after the results.", "values": {"anisotropy_constant_MJ_per_m3": -1.05, "anisotropy_energy_meV_per_magnetic_atom": -0.17, "easy_plane_at_right_angles_to": "c", "direction_is_clear_of_the_k_point_error": true, "field_that_turns_it_out_of_the_plane_T": 2.4, "spin_magnetisation_T": 1.08, "orbital_moments_μB": {"spins along c": {"Y": -0.015, "Fe": 0.062}, "spins along a": {"Y": -0.015, "Fe": 0.067}}}, "structure": {"cell": {"a": 7.726, "c": 3.564}, "sites": [["Y", "2a", 0, 0, 0], ["Fe", "8i", 0.1515, 0.5775, 0], ["Ge", "4f", 0.2825, 0.2825, 0]], "relaxed_in": "r²SCAN", "starting_structure": "a calculated one from the Materials Cloud three-dimensional crystals database, as copied in the data set Massive Atomic Diversity"}, "ground_state": {"method": "r²SCAN", "program": "dft", "energy_above_hull_meV_per_atom": 69, "magnetic_order": "ferromagnetic"}, "notes_on_the_results": {"notes": ["Spin–orbit coupling is added to the collinear state by second variation. In r²SCAN the spin moments within atomic spheres are Y −0.16, Fe 2.69, Ge −0.07 μB.", "The spins lie in the plane at right angles to c. Along c they cost 0.174 meV per magnetic atom more, so K = −1.05 MJ/m³, to within about 0.03 from the k-points and how they are summed.", "In meV per magnetic atom, the energy along a less that along c is made of −0.186 from spin–orbit coupling in second variation with smearing, −0.011 from removing the smearing and +0.023 from the dipolar fields between the atoms (without a sample's shape). Half the change in each element's spin–orbit energy is Y +0.001, Fe −0.167, Ge −0.016. That splits what two elements cause together equally between them, and would add up to the first part if second order were exact.", "Orbital moments are means over a site's atoms, projected on orthogonalised (Löwdin) atomic orbitals, in second variation, and positive where parallel to the atom's spin.", "As a magnet it has no easy axis, and so no magnetic hardness.", "The dipolar part is summed over the spin density of the run without spin–orbit coupling. It leaves out each atom's field on itself, taking an atom to be all the points that lie nearest to it. With touching spheres as the atoms, it would be +0.024 meV per magnetic atom, in place of +0.023.", "In its projected form, r²SCAN sees the spin density only along the direction that is being tested, so a tilt of the spins away from that direction has no exchange field. Symmetry lets the spins cant when they lie along some of these directions. The projected form leaves out the energy of that canting, which can exceed the whole anisotropy, and reverse its sign.", "The finest k-mesh has 2,200 points. The directions' energies are summed on it by tetrahedra, which have no smearing but converge more slowly with the k-mesh. The density, the spin and orbital moments and the elements' shares have a Gaussian smearing of 0.1 eV. The PAW data and the cutoff, of 561 eV, are the defaults of the DFT code.", "The remaining notes are on the crystal's structure and ground state.", "Another structure of this formula, one from the Materials Project in space group Pnnm, lies 26 meV per atom below the crystal."]}, "run_times": {"this_property": ["r²SCAN single point (14 atoms, 275 k-points, spin-polarised): 90 s on 4 vCPUs (Intel Xeon).", "NumPy and SciPy, dipolar sum over the spin density: 67 s on 4 vCPUs (Intel Xeon).", "r²SCAN single point with force-theorem magnetic anisotropy, continued from the converged state (14 atoms, 275 k-points, 2,200-point k-mesh for the non-self-consistent bands, spin-polarised): 16 min on 4 vCPUs (Intel Xeon).", "Together these used 73 vCPU-minutes."]}}